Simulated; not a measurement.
{"fragment": "CCH2CCHCHCC", "formula": "C7H4", "face": "Ir(100)", "about": "Part of a network of reactions for the thermal atomic layer deposition of Ir on itself. The slab was cut from the crystal at rev-vdW-DF2's lattice (a = 3.859 Å), and is 7.7 Å thick, with its lowest 60% of atoms held. In rev-vdW-DF2 its surface energy is 22% above that of the lowest face that was tried, (111). In rev-vdW-DF2's tests of this slab with Cl, CO and an adatom, a finer k-mesh than the energies' moved an energy of adsorption by up to 0.009 eV (0.5%), a wider cell (where the site was the same) by 0.02 eV (0.9%), and more held layers by 0.06 eV (3.3%), where the percentages are of those energies' mean size. This face is as it was cut. A real clean Ir(100) takes on a denser, nearly hexagonal top layer, which many adsorbates undo, and which wasn't calculated.", "method": "Plane-wave PAW DFT. rev-vdW-DF2 made the structures and vibrations, from starts that learned potentials proposed, and r²SCAN+rVV10, optB88-vdW and RPBE are single points on those structures. optB88-vdW is close kin to rev-vdW-DF2, so their agreement shows little, and RPBE has no dispersion, so it binds large fragments too weakly. A star marks what is adsorbed. Each fragment is alone in its cell on a clean face, where a film that grows is crowded and rough. Energies are electronic, with no zero-point energy unless they say so. The slab is Ir80, with its lowest 48 atoms held, in a cell of 1.19 nm² by 25 Å, with a dipole correction. Its k-mesh is 2×2 shifted for structures and 3×3 shifted for energies, which are extrapolated from a Gaussian smearing of 0.2 eV. Each energy had a search for lower electronic states. rev-vdW-DF2's also tested for a magnet, and the other methods have spin only where it found one. Free molecules and solids were relaxed in rev-vdW-DF2 too, in cells and meshes of their own, and each method has one cutoff for them and the slab. Atoms count as bonded within 1.22 times the sum of their covalent radii plus 0.1 Å, and hollows of different stacking aren't told apart. Wavenumbers are with the slab held still, so by the reduced mass the stretch of a bond to one of its atoms is too low, by up to about half where that atom is much the lighter.", "search": "The learned potential PET-MAD relaxed 112 starts, which were made by docking it at random sites. It then tried 96 changes to the lowest. Another learned potential relaxed 144 more starts. DFT relaxed 4 of the proposed structures.", "known_errors": ["Against 9 binding energies of H, O and small molecules on Ru, Rh and Ir, derived from measurements, the mean absolute error was 0.33 eV (29% of the mean size) in rev-vdW-DF2, 0.49 (43%) in r²SCAN+rVV10, 0.33 (29%) in optB88-vdW and 0.29 (25%) in RPBE. In rev-vdW-DF2, all of them were too strong. RPBE's error is mostly that of NH₃ and two alkanes, which it binds too weakly or not at all. In rev-vdW-DF2, 7 differences between them of over 0.2 eV (0.61 on average) were 25% off, and 100% had the right sign. So rev-vdW-DF2 missed our pass mark (0.2 eV and 25%, with differences under 50% off and 85% right in sign). Trends between faces are barely tested. No measured case had a halogen, a precursor or a large ligand, or was on Mo or a compound.", "A random 75 early fragments were searched again, about three times as hard and from another seed. In rev-vdW-DF2 that found a state over 0.1 eV lower (3% of a mean formation energy) in 6 of them, by at most 0.8 eV. The larger ones among them had had about 50 to 65 starts on PET-MAD, where later ones have 112."], "first_starts_that_became_something_else_on_PET-MAD": {"cyclo[C(CHCHCC)CCH2]*": 4, "[C][C][CH][CH]1[C]2[CH2][C]21*": 3, "CCHCCHCHCC* + H*": 2, "cyclo[C(CC)CH2CCHCH]*": 2, "others": 11}, "formation_energy_eV": {"reaction": "7 CH4(g) → CCH2CCHCHCC* + 12 H2(g)", "rev-vdW-DF2": 5.97, "r²SCAN+rVV10": 6.54, "optB88-vdW": 6.2, "RPBE": 8.47, "range": "2.50 eV, 37% of their mean size (0.57 eV without RPBE)", "signs": "agree"}, "in_rev-vdW-DF2": {"bonded": "C to 2 Ir (×4); C to 1 Ir (×2)", "bonds_to_the_slab_Å": {"C1–Ir(s)": [1.98, 2.0], "C2–Ir(s)": [2.02, 2.18], "C3–Ir(s)": [2.17], "C5–Ir(s)": [2.29], "C7–Ir(s)": [2.05, 2.21], "C11–Ir(s)": [1.92, 1.93]}, "own_bonds_Å": {"C1–C2": 1.43, "C2–C3": 1.43, "C3–C5": 1.46, "C5–C7": 1.44, "C7–C8": 1.54, "C8–C11": 1.48}, "bader_charge_e": -0.88, "bader_charges_e": {"C1": -0.29, "C2": -0.23, "C3": -0.05, "C5": -0.06, "C7": -0.21, "C8": 0.06, "C11": -0.29}, "work_function_eV": {"clean": 5.81, "with_it": 4.96}, "d_band_centre_of_the_bonded_atoms_when_clean_eV": -2.02, "largest_move_of_a_slab_atom_Å": 0.15, "wavenumbers_cm-1": "192 222 257 330 376 383 439 464 468 504 513 525 546 603 709 822 874 901 949 967 1065 1098 1134 1196 1234 1255 1368 1392 1409 2914 2966 3016 3038", "poses_and_their_eV_above_it_on_the_structures_mesh": [["C to 2 Ir (×4); C to 1 Ir (×2)", 0.0], ["C to 2 Ir (×4)", 0.56], ["C to 2 Ir (×4); C to 1 Ir (×2)", 0.6], ["C to 4 Ir (×2); C to 2 Ir; C to 1 Ir", 0.78]], "structure_Å": "C1 0.00 0.00 1.20; C2 -0.07 1.40 1.49; C3 0.93 2.22 2.11; H4 1.62 1.74 2.81; C5 0.90 3.68 2.17; H6 1.60 4.08 2.92; C7 -0.07 4.62 1.69; C8 -0.10 5.95 2.48; H9 0.75 6.01 3.19; H10 -1.05 6.04 3.04; C11 0.00 6.93 1.38; Ir(s) -1.36 -0.89 0.08; Ir(s) 1.41 -0.89 0.09; Ir(s) -1.43 1.84 0.06; Ir(s) 1.53 1.84 0.06; Ir(s) 1.47 4.54 0.12; Ir(s) -1.37 4.52 0.10; Ir(s) -1.38 7.30 0.09; Ir(s) 1.42 7.31 0.12"}, "run_times": ["a search for a fragment's poses with the learned potential PET-MAD (91 atoms): 577 s on 16 vCPUs (Intel Xeon).", "relaxations with a learned potential, and not DFT (91 atoms): 11 s on one shared H100.", "rev-vdW-DF2 relaxation of a slab, 5 runs (80 to 91 atoms): 58 to 188 s each on 16 vCPUs (AMD EPYC, Intel Xeon).", "rev-vdW-DF2 single point on a slab, with a search for lower electronic states, 3 runs (80 to 91 atoms): 29 to 1,024 s each on 16 vCPUs (AMD EPYC, Intel Xeon).", "r²SCAN+rVV10 single point on a slab, with a search for lower electronic states, 2 runs (80 to 91 atoms): 193 to 486 s each on 16 vCPUs (AMD EPYC, Intel Xeon).", "optB88-vdW single point on a slab, with a search for lower electronic states, 2 runs (80 to 91 atoms): 49 to 97 s each on 16 vCPUs (AMD EPYC).", "RPBE single point on a slab, with a search for lower electronic states, 2 runs (80 to 91 atoms): 56 to 61 s each on 16 vCPUs (AMD EPYC).", "rev-vdW-DF2 force constants of an adsorbate by finite differences in the DFT code, 2 runs (91 atoms): 1,005 to 2,070 s each on 16 vCPUs (Intel Xeon)."]}